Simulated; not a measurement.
{"formula": "Rb4HgP2S8", "space_group": "P-1", "property": "refractive index and optical absorption", "method": {"name": "r²SCAN+rVV10 by independent particles, moved to HSE06's gap, without excitons, local fields, phonons or spin–orbit coupling", "program": "dft", "known_error": "In our tests on 54 crystals with direct gaps over 1.2 eV, it missed the refractive index measured below the gap by 3% on average, while Abbe numbers were about a quarter too high, and absorption near the edge was often only half the measured."}, "notes": ["Local fields, which are strong in a molecule or a molecular ion, would lower the index most along its bonds, and can halve the birefringence. If p, d or f levels of Hg form a band edge, spin–orbit coupling mixes them, which can brighten a weak or forbidden transition, though not one that parity forbids, and can shrink the spread between polarisations.", "The onsets share the error of HSE06's gap. In our tests on 150 semiconductors to which it gave 1 to 4 eV, HSE06 missed the measured gap by 0.3 eV on average, and was up to about 1 eV too narrow in ionic ones.", "Coordinates of k are in the reciprocal axes of the conventional cell.", "The remaining notes are on the crystal's structure and ground state.", "The gap in r²SCAN+rVV10 is typically 20 to 30% too narrow, by our tests."], "values": {"refractive_index_at_long_wavelengths": 2.05, "electronic_permittivity": 4.22, "refractive_index_at_589_nm": 2.14, "refractive_index_at_589_nm_by_polarisation": {"at 14° from b": 2.05, "at 31° from a": 2.08, "at 26° from c": 2.27}, "birefringence_at_long_wavelengths": 0.179, "birefringence_at_589_nm": 0.219, "abbe_number": 17, "onset_of_direct_absorption_at_1_per_μm_eV": 3.4, "onset_above_band_gap_eV": 0.2, "onset_of_direct_absorption_at_10_per_μm_eV": 3.88, "direct_absorption_at_589_nm_per_μm": 0, "efficiency_of_an_ideal_solar_cell_0.5_μm_thick_by_direct_absorption_percent": 1.9}, "structure": {"cell": {"a": 6.653, "b": 6.879, "c": 9.191, "alpha": 97.29, "beta": 91.86, "gamma": 92.92}, "sites": [["Rb", "2i", 0.1929, 0.2594, 0.4709], ["Rb", "2i", 0.3881, 0.6822, 0.1559], ["Hg", "1a", 0, 0, 0], ["P", "2i", 0.297, 0.7772, 0.7358], ["S", "2i", 0.1258, 0.5668, 0.8151], ["S", "2i", 0.1497, 0.0482, 0.7775], ["S", "2i", 0.3061, 0.7508, 0.5141], ["S", "2i", 0.4275, 0.1904, 0.1622]], "relaxed_in": "r²SCAN+rVV10", "starting_structure": "a guess, made by putting other elements into another crystal's structure, and relaxing or resizing it with learned potentials"}, "ground_state": {"method": "r²SCAN+rVV10", "program": "dft", "energy_above_hull_meV_per_atom": 0, "magnetic_order": "none"}, "notes_on_the_results": {"notes": ["Every transition is moved up by 0.72 eV, which makes the least direct gap 3.19 eV, as in HSE06. That is also its band gap.", "The transition across r²SCAN+rVV10's least direct gap, at the zone-boundary point k = (0.5, 0, −0.5), is weak: its Kane energy 2|p|²/m is 0.12 eV, as a mean over polarisations. The first transition at that point whose mean Kane energy is 1 eV or more lies 2.05 eV higher.", "Some polarisation reaches 1 per μm at 3.26 eV, and at 3.57 eV all of them do, a spread of 0.31 eV. The first polarisation lies at 21° from a and the last at 15° from b, 74° apart.", "Up to 10 eV, the mean ε₂, smoothed by 0.1 eV, has peaks of 6.0 at 6.2 eV and 6.7 at 7.9 eV.", "Sunlight (AM1.5G) offers 1.1 mA/cm² above the band gap of 3.19 eV, of which a film 500 nm thick on a mirror, with no reflection at its front, absorbs 0.7. With only the radiative loss of a perfect absorber with that gap, a film's efficiency would be 1.9%."]}, "run_times": {"this_property": ["HSE06 single point with band energies (15 atoms, 24 k-points, bands at 5 k-points): 36 s on 16 vCPUs (Intel Xeon).", "r²SCAN+rVV10 single point with independent-particle optics (15 atoms, 48 k-points, 132 bands, k·p interpolation between the k-points): 38 s on 16 vCPUs (Intel Xeon).", "r²SCAN+rVV10 single point with independent-particle optics (15 atoms, 48 k-points, 1 k-point for the optics, 28 empty bands): 26 s on 16 vCPUs (Intel Xeon).", "Together these used 27 vCPU-minutes."]}}